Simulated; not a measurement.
{"material": "TaB₂ on Si(110)", "family": "metallic compounds on silicon and germanium", "design": {"semiconductor": "Si", "face": "(110)", "contact": "TaB2"}, "name": "TaB₂ on Si(110)", "semiconductor": "Si", "semiconductor_face": "(110)", "contact": "TaB2", "contact_structure": "AlB₂ type", "contact_space_group": "P6/mmm", "spin": "none, so any magnetic order is left out", "terminating_element": null, "segregated_element": null, "method": "Periodic cells of alternating semiconductor and contact, each with two interfaces and its own orientation of the contact, which takes the strain. The learned potential PET-MAD chose each cell's endings and arrangement. Our DFT code then relaxed all but the semiconductor's middle in r²SCAN (PAW, 480 eV). A barrier joins r²SCAN's Fermi level to the bulk's HSE06 band edges through the electrostatic potential in that middle, with spin–orbit coupling in the valence edge. It and the interface energy are means of the cell's two interfaces. The interface energy is against the bulk semiconductor and the strained contact, whose strain energy is the learned potential's, at the chemical potentials given, and against the pure element for any added atoms. A relaxation has settled once its forces are under 0.12 eV/Å and the next step promises under 0.03 eV, or once they are under 0.35 eV/Å and two steps have gained under 0.03 eV.", "check_against_measurements": {"summary": "This method failed its comparison with measurements on such contacts. Against published barriers of 12 compound contacts on Si and Ge, half of them sputtered nitrides and most with one reading, it was 0.30 eV off (root mean square). The difference between two contacts was 0.36 eV off, which is worse than the 0.26 eV of predicting none, and had the right sign in only 7 of 18 pairs that differ by 0.2 eV or more. Three of the nitrides, including the worst miss, had an amorphous layer at the interface, which the calculation lacks, but it fails without them too. SiGe and interface energies are unchecked. So these values are this method's, and aren't known to be a real contact's.", "properties": {}}, "notes": ["every interface is clean and at 0 K; the search lets the outer 3 to 4 Å of each crystal mix, which for a reactive metal can take up most or all of the contact, as that may be only 11 Å thick", "the search is short and can miss the lowest arrangement, and the barriers have no image lowering or band bending", "the k-mesh is shifted to leave out the zone's centre, so states at a band's very edge aren't sampled; a negative barrier means that the Fermi level lies in the band, and its size is rough", "VASP supplied the band edges' small steps from the k-mesh to the true extrema, and the spin–orbit shift"], "electron_barrier_eV": 0.52, "hole_barrier_eV": 0.6, "hse06_band_gap_eV": 1.12, "interface_energy_J_per_m2": 0.95, "values_are": "means over the cells", "cells_without_a_result": 0, "barrier_standard_error_eV": 0.14, "barrier_standard_error_is": "from these cells' scatter", "chemical_potentials_against_the_elements_eV": {"Si": 0.0, "Ta": -1.02, "B": -0.51}, "cells": [{"contact_face": "(0001)", "contact_strains_percent": [1.6, -0.4], "area_angstrom2": 83.7, "formula": "B80Si104Ta50", "electron_barrier_eV": 0.38, "hole_barrier_eV": 0.74, "interface_energy_J_per_m2": 0.86, "k_mesh": [6, 2, 1], "largest_force_eV_per_angstrom": 0.049, "relaxation_settled": true, "thickest_mixed_layer_angstrom": 0.0, "contact_atoms": 130, "contact_atoms_over_3.6_angstrom_from_the_semiconductors": 97, "structure_from_the_learned_potential": {"lattice_angstrom": [[0.0, 5.44, 0.0], [-15.386, 0.0, 0.0], [6.578, -2.7, 40.454]], "species": ["B", "B", "B", "B", "B", "B", "B", "B", "B", "B", "B", "B", "B", "B", "B", "B", "B", "B", "B", "B", "Ta", "Ta", "Ta", "Ta", "Ta", "Ta", "Ta", "Ta", "Ta", "Ta", "Si", "Si", "Si", "Si", "Si", "Si", "Si", "Si", "Si", "Si", "Si", "Si", "Si", "Si", "Si", "Si", "Si", "Si", "Si", "Si", "Si", "Si", "Si", "Si", "Si", "Si", "Si", "Si", "Si", "Si", "Si", "Si", "Si", "Si", "Si", "Si", "Si", "Si", "Si", "Si", "Si", "Si", "Si", "Si", "Si", "Si", "Si", "Si", "Si", "Si", "Si", "Si", "Si", "Si", "Si", "Si", "Si", "Si", "Si", "Si", "Si", "Si", "Si", "Si", "Si", "Si", "Si", "Si", "Si", "Si", "Si", "Si", "Si", "Si", "Si", "Si", "Si", "Si", "Si", "Si", "Si", "Si", "Si", "Si", "Si", "Si", "Si", "Si", "Si", "Si", "Si", "Si", "Si", "Si", "Si", "Si", "Si", "Si", "Si", "Si", "Si", "Si", "Si", "Si", "Ta", "Ta", "Ta", "Ta", "Ta", "Ta", "Ta", "Ta", "Ta", "Ta", "B", "B", "B", "B", "B", "B", "B", "B", "B", "B", "B", "B", "B", "B", "B", "B", "B", "B", "B", "B", "Ta", "Ta", "Ta", "Ta", "Ta", "Ta", "Ta", "Ta", "Ta", "Ta", "B", "B", "B", "B", "B", "B", "B", "B", "B", "B", "B", "B", "B", "B", "B", "B", "B", "B", "B", "B", "Ta", "Ta", "Ta", "Ta", "Ta", "Ta", "Ta", "Ta", "Ta", "Ta", "B", "B", "B", "B", "B", "B", "B", "B", "B", "B", "B", "B", "B", "B", "B", "B", "B", "B", "B", "B", "Ta", "Ta", "Ta", "Ta", "Ta", "Ta", "Ta", "Ta", "Ta", "Ta"], "cartesian_positions_angstrom": [[-2.928, 2.459, -15.286], [-2.933, 4.296, -15.286], [-12.169, 4.313, -15.283], [-12.174, 2.482, -15.282], [-15.235, 4.305, -15.277], [-9.082, 2.44, -15.267], [-1.389, 1.576, -15.271], [-1.393, 5.206, -15.272], [-10.629, 5.195, -15.271], [-4.476, 5.18, -15.267], [-6.017, 2.449, -15.262], [-4.472, 1.548, -15.265], [-10.627, 1.556, -15.267], [-13.713, 1.594, -15.26], [-9.081, 4.272, -15.252], [-13.707, 5.217, -15.26], [-7.546, 5.165, -15.231], [-7.55, 1.536, -15.23], [-15.237, 2.487, -15.24], [-6.016, 4.267, -15.225], [-10.632, 3.37, -13.79], [-4.443, 3.346, -13.763], [-1.41, 3.409, -13.763], [-12.186, 0.698, -13.722], [-2.928, 0.658, -13.712], [-13.667, 3.433, -13.692], [-9.099, 0.626, -13.677], [-15.257, 0.644, -13.66], [-7.579, 3.316, -13.652], [-5.983, 0.666, -13.648], [-11.44, 4.593, -11.783], [-9.462, 2.432, -11.763], [-4.561, 4.876, -11.732], [-1.238, 1.893, -11.727], [-13.996, 1.879, -11.693], [-15.306, 4.063, -11.678], [-7.2, 4.867, -11.655], [-5.87, 2.697, -11.66], [-9.606, 1.459, -9.623], [-3.926, 0.136, -9.609], [-11.49, 5.439, -9.609], [-1.848, 1.197, -9.603], [-13.501, 1.182, -9.544], [-15.368, 5.186, -9.554], [-5.779, 1.597, -9.541], [-7.655, 0.187, -9.525], [-1.935, 2.667, -7.734], [-3.829, 4.121, -7.733], [-13.446, 2.65, -7.698], [-7.694, 4.168, -7.679], [-11.537, 4.055, -7.706], [-9.594, 2.775, -7.685], [-5.772, 2.85, -7.617], [-15.379, 3.946, -7.622], [-13.449, 1.33, -5.756], [-9.622, 1.379, -5.777], [-5.757, 1.379, -5.772], [-1.927, 1.354, -5.773], [-11.532, -0.015, -5.778], [-7.698, 0.042, -5.744], [-3.835, 0.002, -5.774], [-0.002, -0.019, -5.777], [-11.539, 4.08, -3.846], [-7.693, 4.08, -3.846], [-3.846, 4.08, -3.846], [0.0, 4.08, -3.846], [-9.616, 2.72, -3.846], [-5.77, 2.72, -3.846], [-1.923, 2.72, -3.846], [-13.462, 2.72, -3.846], [-9.616, 1.36, -1.923], [-5.77, 1.36, -1.923], [-1.923, 1.36, -1.923], [-13.462, 1.36, -1.923], [-7.693, 0.0, -1.923], [-3.846, 0.0, -1.923], [0.0, 0.0, -1.923], [-11.539, 0.0, -1.923], [-7.693, 4.08, 0.0], [-3.846, 4.08, 0.0], [0.0, 4.08, 0.0], [-11.539, 4.08, 0.0], [-5.77, 2.72, 0.0], [-1.923, 2.72, 0.0], [-13.462, 2.72, 0.0], [-9.616, 2.72, 0.0], [-5.77, 1.36, 1.923], [-1.923, 1.36, 1.923], [-13.462, 1.36, 1.923], [-9.616, 1.36, 1.923], [-3.846, 0.0, 1.923], [0.0, 0.0, 1.923], [-11.539, 0.0, 1.923], [-7.693, 0.0, 1.923], [-3.846, 4.08, 3.846], [0.0, 4.08, 3.846], [-11.539, 4.08, 3.846], [-7.693, 4.08, 3.846], [-1.923, 2.72, 3.846], [-13.462, 2.72, 3.846], [-9.616, 2.72, 3.846], [-5.77, 2.72, 3.846], [-1.919, 1.355, 5.78], [-13.477, 1.386, 5.78], [-9.616, 1.372, 5.772], [-5.771, 1.316, 5.746], [-0.012, 0.003, 5.781], [-11.544, 0.041, 5.748], [-7.698, -0.016, 5.772], [-3.839, -0.03, 5.782], [-3.854, 3.939, 7.636], [-13.468, 2.853, 7.636], [-7.674, 4.002, 7.658], [-9.648, 2.787, 7.662], [-11.549, 4.18, 7.695], [-5.772, 2.613, 7.693], [-0.023, 4.13, 7.748], [-1.912, 2.665, 7.749], [-7.755, 5.374, 9.537], [-9.565, 1.407, 9.538], [-3.879, 5.187, 9.566], [-13.448, 1.6, 9.564], [-11.564, 0.192, 9.559], [-5.761, 1.158, 9.555], [-2.012, 1.2, 9.627], [-15.314, 0.145, 9.632], [-3.974, 4.084, 11.701], [-13.352, 2.701, 11.701], [-5.272, 1.9, 11.704], [-12.046, 4.885, 11.708], [-14.658, 4.877, 11.747], [-2.661, 1.909, 11.746], [-8.171, 4.868, 11.793], [-9.119, 1.895, 11.794], [-13.294, 0.686, 13.677], [-4.032, 0.667, 13.679], [-7.107, 0.772, 13.694], [-10.221, 0.582, 13.695], [-0.971, 0.677, 13.738], [-5.582, 3.461, 13.737], [-11.748, 3.333, 13.743], [-8.667, 3.396, 13.769], [-14.842, 3.362, 13.788], [-2.488, 3.427, 13.789], [-4.05, 2.51, 15.271], [-13.28, 4.281, 15.272], [-5.586, 5.249, 15.278], [-7.122, 4.343, 15.28], [-10.208, 2.449, 15.281], [-8.661, 5.219, 15.281], [-11.744, 1.542, 15.28], [-8.668, 1.574, 15.281], [-5.579, 1.62, 15.282], [-11.75, 5.171, 15.283], [-14.815, 5.195, 15.297], [-2.508, 5.226, 15.298], [-14.82, 1.564, 15.299], [-2.514, 1.596, 15.298], [-7.121, 2.514, 15.294], [-10.209, 4.278, 15.296], [-4.05, 4.332, 15.309], [-0.97, 4.313, 15.316], [-0.974, 2.477, 15.317], [-13.28, 2.458, 15.31], [-13.279, 0.653, 16.93], [-11.743, 3.374, 16.929], [-0.971, 0.674, 16.933], [-14.814, 3.387, 16.939], [-4.048, 0.696, 16.928], [-2.513, 3.401, 16.938], [-7.123, 0.692, 16.924], [-5.585, 3.417, 16.928], [-10.204, 0.66, 16.924], [-8.664, 3.396, 16.928], [-11.741, 5.196, 18.584], [-10.203, 2.484, 18.581], [-14.819, 5.199, 18.589], [-13.28, 2.477, 18.588], [-2.509, 5.212, 18.588], [-0.97, 2.486, 18.59], [-5.587, 5.219, 18.584], [-4.049, 2.499, 18.589], [-8.664, 5.21, 18.58], [-7.125, 2.497, 18.583], [-11.741, 1.574, 18.585], [-10.203, 4.298, 18.584], [-14.819, 1.576, 18.589], [-13.28, 4.291, 18.59], [-2.509, 1.588, 18.589], [-0.972, 4.301, 18.59], [-5.588, 1.597, 18.584], [-4.049, 4.313, 18.588], [-8.664, 1.586, 18.581], [-7.125, 4.312, 18.581], [-13.28, 0.668, 20.237], [-11.741, 3.39, 20.239], [-0.971, 0.671, 20.246], [-14.819, 3.388, 20.246], [-4.047, 0.681, 20.236], [-2.509, 3.396, 20.244], [-7.125, 0.684, 20.235], [-5.587, 3.404, 20.238], [-10.203, 0.675, 20.233], [-8.664, 3.4, 20.238], [-11.742, 5.207, 21.895], [-10.203, 2.49, 21.893], [-14.819, 5.199, 21.9], [-13.281, 2.481, 21.899], [-2.508, 5.204, 21.9], [-0.972, 2.48, 21.903], [-5.585, 5.216, 21.892], [-4.047, 2.492, 21.899], [-8.664, 5.216, 21.888], [-7.125, 2.497, 21.892], [-11.742, 1.58, 21.895], [-10.204, 4.307, 21.893], [-14.819, 1.575, 21.898], [-13.281, 4.297, 21.9], [-2.509, 1.581, 21.898], [-0.972, 4.297, 21.902], [-5.587, 1.591, 21.894], [-4.047, 4.306, 21.899], [-8.665, 1.592, 21.89], [-7.125, 4.314, 21.892], [-13.286, 0.67, 23.55], [-11.741, 3.395, 23.552], [-0.969, 0.662, 23.562], [-14.823, 3.38, 23.565], [-4.044, 0.677, 23.544], [-2.502, 3.384, 23.567], [-7.128, 0.691, 23.546], [-5.592, 3.409, 23.551], [-10.196, 0.681, 23.544], [-8.664, 3.413, 23.551]]}, "structure_relaxed_in_r2scan": {"lattice_angstrom": [[0.0, 5.44, 0.0], [-15.386, 0.0, 0.0], [6.576, -2.706, 40.477]], "species": ["B", "B", "B", "B", "B", "B", "B", "B", "B", "B", "B", "B", "B", "B", "B", "B", "B", "B", "B", "B", "Ta", "Ta", "Ta", "Ta", "Ta", "Ta", "Ta", "Ta", "Ta", "Ta", "Si", "Si", "Si", "Si", "Si", "Si", "Si", "Si", "Si", "Si", "Si", "Si", "Si", "Si", "Si", "Si", "Si", "Si", "Si", "Si", "Si", "Si", "Si", "Si", "Si", "Si", "Si", "Si", "Si", "Si", "Si", "Si", "Si", "Si", "Si", "Si", "Si", "Si", "Si", "Si", "Si", "Si", "Si", "Si", "Si", "Si", "Si", "Si", "Si", "Si", "Si", "Si", "Si", "Si", "Si", "Si", "Si", "Si", "Si", "Si", "Si", "Si", "Si", "Si", "Si", "Si", "Si", "Si", "Si", "Si", "Si", "Si", "Si", "Si", "Si", "Si", "Si", "Si", "Si", "Si", "Si", "Si", "Si", "Si", "Si", "Si", "Si", "Si", "Si", "Si", "Si", "Si", "Si", "Si", "Si", "Si", "Si", "Si", "Si", "Si", "Si", "Si", "Si", "Si", "Ta", "Ta", "Ta", "Ta", "Ta", "Ta", "Ta", "Ta", "Ta", "Ta", "B", "B", "B", "B", "B", "B", "B", "B", "B", "B", "B", "B", "B", "B", "B", "B", "B", "B", "B", "B", "Ta", "Ta", "Ta", "Ta", "Ta", "Ta", "Ta", "Ta", "Ta", "Ta", "B", "B", "B", "B", "B", "B", "B", "B", "B", "B", "B", "B", "B", "B", "B", "B", "B", "B", "B", "B", "Ta", "Ta", "Ta", "Ta", "Ta", "Ta", "Ta", "Ta", "Ta", "Ta", "B", "B", "B", "B", "B", "B", "B", "B", "B", "B", "B", "B", "B", "B", "B", "B", "B", "B", "B", "B", "Ta", "Ta", "Ta", "Ta", "Ta", "Ta", "Ta", "Ta", "Ta", "Ta"], "cartesian_positions_angstrom": [[-2.93, 2.462, -15.318], [-2.925, 4.301, -15.319], [-12.164, 4.321, -15.286], [-12.16, 2.493, -15.295], [-15.236, 4.317, -15.329], [-9.077, 2.445, -15.282], [-1.386, 1.584, -15.317], [-1.394, 5.214, -15.304], [-10.621, 5.206, -15.3], [-4.471, 5.178, -15.318], [-6.008, 2.449, -15.322], [-4.463, 1.551, -15.307], [-10.621, 1.56, -15.299], [-13.704, 1.601, -15.297], [-9.082, 4.27, -15.293], [-13.698, 5.23, -15.289], [-7.539, 5.164, -15.29], [-7.545, 1.535, -15.284], [-15.237, 2.491, -15.309], [-6.007, 4.271, -15.308], [-10.62, 3.386, -13.762], [-4.459, 3.369, -13.82], [-1.394, 3.396, -13.821], [-12.161, 0.721, -13.698], [-2.931, 0.661, -13.736], [-13.729, 3.42, -13.786], [-9.088, 0.604, -13.694], [-15.252, 0.659, -13.699], [-7.508, 3.344, -13.773], [-5.987, 0.662, -13.7], [-10.966, 4.892, -11.778], [-10.23, 1.898, -11.772], [-4.516, 4.891, -11.78], [-1.325, 1.869, -11.789], [-13.956, 1.879, -11.751], [-15.317, 4.08, -11.74], [-7.209, 4.871, -11.724], [-5.896, 2.688, -11.73], [-9.695, 1.431, -9.533], [-3.943, 0.126, -9.618], [-11.487, 5.369, -9.536], [-1.858, 1.212, -9.614], [-13.496, 1.158, -9.578], [-15.383, 5.182, -9.597], [-5.803, 1.595, -9.588], [-7.694, 0.188, -9.573], [-1.945, 2.67, -7.738], [-3.844, 4.118, -7.737], [-13.476, 2.61, -7.703], [-7.701, 4.183, -7.697], [-11.576, 4.006, -7.656], [-9.601, 2.79, -7.651], [-5.789, 2.841, -7.645], [-15.388, 3.951, -7.645], [-13.471, 1.319, -5.752], [-9.622, 1.37, -5.769], [-5.767, 1.385, -5.781], [-1.938, 1.354, -5.779], [-11.548, -0.014, -5.771], [-7.696, 0.039, -5.749], [-3.846, 0.002, -5.78], [-0.015, -0.027, -5.782], [-11.539, 4.08, -3.846], [-7.693, 4.08, -3.846], [-3.846, 4.08, -3.846], [0.0, 4.08, -3.846], [-9.616, 2.72, -3.846], [-5.77, 2.72, -3.846], [-1.923, 2.72, -3.846], [-13.462, 2.72, -3.846], [-9.616, 1.36, -1.923], [-5.77, 1.36, -1.923], [-1.923, 1.36, -1.923], [-13.462, 1.36, -1.923], [-7.693, 0.0, -1.923], [-3.846, 0.0, -1.923], [0.0, 0.0, -1.923], [-11.539, 0.0, -1.923], [-7.693, 4.08, 0.0], [-3.846, 4.08, 0.0], [0.0, 4.08, 0.0], [-11.539, 4.08, 0.0], [-5.77, 2.72, 0.0], [-1.923, 2.72, 0.0], [-13.462, 2.72, 0.0], [-9.616, 2.72, 0.0], [-5.77, 1.36, 1.923], [-1.923, 1.36, 1.923], [-13.462, 1.36, 1.923], [-9.616, 1.36, 1.923], [-3.846, 0.0, 1.923], [0.0, 0.0, 1.923], [-11.539, 0.0, 1.923], [-7.693, 0.0, 1.923], [-3.846, 4.08, 3.846], [0.0, 4.08, 3.846], [-11.539, 4.08, 3.846], [-7.693, 4.08, 3.846], [-1.923, 2.72, 3.846], [-13.462, 2.72, 3.846], [-9.616, 2.72, 3.846], [-5.77, 2.72, 3.846], [-1.918, 1.355, 5.779], [-13.473, 1.386, 5.782], [-9.619, 1.371, 5.77], [-5.769, 1.32, 5.751], [-0.009, 0.004, 5.779], [-11.544, 0.04, 5.751], [-7.693, -0.012, 5.77], [-3.839, -0.027, 5.782], [-3.859, 3.953, 7.645], [-13.456, 2.846, 7.645], [-7.67, 4.008, 7.654], [-9.645, 2.791, 7.653], [-11.543, 4.187, 7.701], [-5.772, 2.611, 7.701], [-0.015, 4.124, 7.737], [-1.914, 2.675, 7.737], [-7.764, 5.365, 9.537], [-9.551, 1.432, 9.537], [-3.868, 5.193, 9.591], [-13.448, 1.604, 9.59], [-11.556, 0.196, 9.575], [-5.759, 1.162, 9.576], [-2.008, 1.222, 9.614], [-15.31, 0.136, 9.614], [-3.949, 4.095, 11.733], [-13.371, 2.704, 11.73], [-5.274, 1.908, 11.733], [-12.052, 4.885, 11.727], [-14.743, 4.902, 11.776], [-2.57, 1.891, 11.779], [-8.313, 4.897, 11.774], [-9.008, 1.894, 11.775], [-13.293, 0.677, 13.699], [-4.027, 0.674, 13.696], [-7.123, 0.733, 13.696], [-10.198, 0.619, 13.691], [-0.967, 0.676, 13.734], [-5.549, 3.433, 13.78], [-11.773, 3.359, 13.778], [-8.662, 3.398, 13.76], [-14.822, 3.383, 13.817], [-2.501, 3.409, 13.821], [-4.045, 2.504, 15.308], [-13.276, 4.286, 15.306], [-5.584, 5.244, 15.285], [-7.118, 4.334, 15.281], [-10.205, 2.46, 15.28], [-8.661, 5.221, 15.296], [-11.738, 1.549, 15.284], [-8.661, 1.575, 15.296], [-5.578, 1.614, 15.291], [-11.744, 5.179, 15.291], [-14.812, 5.193, 15.315], [-2.502, 5.227, 15.302], [-14.82, 1.565, 15.304], [-2.51, 1.598, 15.314], [-7.122, 2.508, 15.29], [-10.2, 4.286, 15.292], [-4.047, 4.33, 15.324], [-0.971, 4.315, 15.315], [-0.966, 2.476, 15.316], [-13.276, 2.464, 15.322], [-13.275, 0.663, 16.964], [-11.736, 3.379, 16.967], [-0.97, 0.675, 16.955], [-14.82, 3.389, 16.978], [-4.048, 0.688, 16.964], [-2.507, 3.403, 16.979], [-7.114, 0.688, 16.956], [-5.587, 3.414, 16.965], [-10.207, 0.667, 16.956], [-8.661, 3.398, 16.959], [-11.738, 5.199, 18.588], [-10.197, 2.481, 18.584], [-14.818, 5.201, 18.598], [-13.277, 2.478, 18.599], [-2.508, 5.211, 18.595], [-0.97, 2.481, 18.599], [-5.584, 5.215, 18.59], [-4.047, 2.491, 18.599], [-8.66, 5.211, 18.585], [-7.123, 2.491, 18.59], [-11.737, 1.577, 18.586], [-10.198, 4.305, 18.589], [-14.818, 1.578, 18.593], [-13.278, 4.298, 18.595], [-2.507, 1.589, 18.598], [-0.97, 4.309, 18.599], [-5.584, 1.595, 18.592], [-4.046, 4.314, 18.605], [-8.659, 1.587, 18.586], [-7.123, 4.314, 18.585], [-13.273, 0.671, 20.235], [-11.734, 3.391, 20.223], [-0.973, 0.67, 20.254], [-14.82, 3.391, 20.241], [-4.048, 0.678, 20.248], [-2.504, 3.399, 20.243], [-7.119, 0.683, 20.237], [-5.588, 3.402, 20.237], [-10.203, 0.68, 20.232], [-8.659, 3.398, 20.226], [-11.737, 5.201, 21.875], [-10.199, 2.492, 21.88], [-14.816, 5.197, 21.877], [-13.276, 2.481, 21.877], [-2.51, 5.2, 21.891], [-0.969, 2.479, 21.888], [-5.584, 5.211, 21.884], [-4.047, 2.491, 21.889], [-8.66, 5.212, 21.875], [-7.122, 2.496, 21.885], [-11.738, 1.589, 21.877], [-10.2, 4.309, 21.876], [-14.815, 1.579, 21.88], [-13.275, 4.297, 21.882], [-2.509, 1.585, 21.886], [-0.97, 4.296, 21.889], [-5.584, 1.594, 21.89], [-4.048, 4.306, 21.89], [-8.661, 1.594, 21.87], [-7.123, 4.315, 21.881], [-13.273, 0.668, 23.497], [-11.738, 3.396, 23.52], [-0.971, 0.659, 23.509], [-14.819, 3.383, 23.512], [-4.046, 0.678, 23.515], [-2.499, 3.386, 23.519], [-7.121, 0.694, 23.508], [-5.593, 3.408, 23.518], [-10.2, 0.683, 23.495], [-8.659, 3.41, 23.509]]}}, {"contact_face": "(10-10)", "contact_strains_percent": [1.6, 0.8], "area_angstrom2": 62.8, "formula": "B60Si79Ta36", "electron_barrier_eV": 0.66, "hole_barrier_eV": 0.46, "interface_energy_J_per_m2": 1.05, "rough_electron_barriers_at_the_semiconductors_upper_and_lower_faces_from_the_field_in_its_middle_eV": [0.51, 0.81], "k_mesh": [4, 4, 1], "largest_force_eV_per_angstrom": 0.036, "relaxation_settled": true, "thickest_mixed_layer_angstrom": 0.0, "contact_atoms": 96, "contact_atoms_over_3.6_angstrom_from_the_semiconductors": 62, "structure_from_the_learned_potential": {"lattice_angstrom": [[3.846, 5.44, 0.0], [-7.693, 5.44, 0.0], [-2.584, -0.921, 40.184]], "species": ["Ta", "Ta", "Ta", "Ta", "Ta", "Ta", "B", "B", "B", "B", "B", "B", "B", "B", "B", "B", "B", "B", "Ta", "Ta", "Ta", "Ta", "Ta", "Ta", "Si", "Si", "Si", "Si", "Si", "Si", "Si", "Si", "Si", "Si", "Si", "Si", "Si", "Si", "Si", "Si", "Si", "Si", "Si", "Si", "Si", "Si", "Si", "Si", "Si", "Si", "Si", "Si", "Si", "Si", "Si", "Si", "Si", "Si", "Si", "Si", "Si", "Si", "Si", "Si", "Si", "Si", "Si", "Si", "Si", "Si", "Si", "Si", "Si", "Si", "Si", "Si", "Si", "Si", "Si", "Si", "Si", "Si", "Si", "Si", "Si", "Si", "Si", "Si", "Si", "Si", "Si", "Si", "Si", "Si", "Si", "Si", "Si", "Si", "Si", "Si", "Si", "Si", "Si", "Ta", "Ta", "Ta", "Ta", "Ta", "Ta", "B", "B", "B", "B", "B", "B", "B", "B", "B", "B", "B", "B", "Ta", "Ta", "Ta", "Ta", "Ta", "Ta", "B", "B", "B", "B", "B", "B", "B", "B", "B", "B", "B", "B", "Ta", "Ta", "Ta", "Ta", "Ta", "Ta", "B", "B", "B", "B", "B", "B", "B", "B", "B", "B", "B", "B", "Ta", "Ta", "Ta", "Ta", "Ta", "Ta", "B", "B", "B", "B", "B", "B", "B", "B", "B", "B", "B", "B"], "cartesian_positions_angstrom": [[-3.838, 4.769, -16.097], [-1.911, 7.492, -16.098], [-1.269, 2.956, -16.073], [-4.478, 9.304, -16.072], [0.654, 5.681, -16.071], [-6.401, 6.58, -16.071], [-1.589, 5.231, -15.182], [-4.162, 7.027, -15.182], [-2.238, 9.748, -15.171], [-3.514, 2.51, -15.172], [0.971, 3.409, -15.16], [2.894, 6.129, -15.157], [-0.951, 8.848, -14.288], [-2.874, 6.129, -14.272], [-0.306, 4.321, -14.269], [-5.441, 7.938, -14.27], [1.611, 7.041, -14.256], [-3.511, 10.657, -14.254], [-0.628, 6.596, -13.484], [-5.117, 5.663, -13.484], [-2.541, 3.885, -13.474], [-3.206, 8.372, -13.475], [0.015, 2.053, -13.45], [1.934, 4.765, -13.449], [-2.246, 1.718, -12.015], [-3.496, 10.538, -12.011], [-5.414, 7.861, -11.983], [-0.328, 4.392, -11.982], [-4.069, 4.31, -11.413], [-1.684, 7.947, -11.41], [1.839, 6.668, -9.679], [0.104, 0.151, -9.676], [-0.064, 5.248, -9.68], [-5.686, 7.01, -9.68], [-1.886, 6.721, -9.48], [-3.869, 5.529, -9.48], [-1.966, 2.666, -7.759], [-3.788, 9.586, -7.76], [1.969, 2.801, -7.703], [-0.03, 4.01, -7.705], [-1.908, 8.167, -7.646], [-3.847, 4.081, -7.646], [-1.922, 6.798, -5.745], [-5.746, 6.828, -5.792], [-1.936, 1.344, -5.795], [-3.84, 5.446, -5.744], [0.02, 0.022, -5.792], [-0.015, 5.416, -5.791], [-3.846, 4.08, -3.846], [-3.846, 9.519, -3.846], [0.0, 4.08, -3.846], [-1.923, 8.159, -3.846], [1.923, 2.72, -3.846], [-1.923, 2.72, -3.846], [-1.923, 6.8, -1.923], [-5.77, 6.8, -1.923], [-1.923, 1.36, -1.923], [-3.846, 5.44, -1.923], [0.0, 0.0, -1.923], [0.0, 5.44, -1.923], [-3.846, 4.08, 0.0], [-3.846, 9.519, 0.0], [0.0, 4.08, 0.0], [-1.923, 8.159, 0.0], [1.923, 2.72, 0.0], [-1.923, 2.72, 0.0], [-1.923, 6.8, 1.923], [-5.77, 6.8, 1.923], [-1.923, 1.36, 1.923], [-3.846, 5.44, 1.923], [0.0, 0.0, 1.923], [0.0, 5.44, 1.923], [-3.846, 4.08, 3.846], [-3.846, 9.519, 3.846], [0.0, 4.08, 3.846], [-1.923, 8.159, 3.846], [1.923, 2.72, 3.846], [-1.923, 2.72, 3.846], [-1.944, 6.779, 5.795], [-5.777, 6.792, 5.737], [-1.908, 1.382, 5.788], [-3.87, 5.413, 5.791], [-0.001, 0.003, 5.739], [0.012, 5.456, 5.796], [-3.859, 9.501, 7.626], [1.921, 2.726, 7.628], [-3.893, 3.996, 7.696], [-1.893, 2.796, 7.694], [0.042, 4.141, 7.766], [-1.979, 8.087, 7.768], [-0.063, 0.086, 9.443], [-5.732, 6.695, 9.444], [-1.883, 1.572, 9.67], [-3.909, 5.215, 9.676], [0.082, 5.572, 9.696], [-2.025, 6.653, 9.696], [-5.529, 7.908, 11.403], [-4.11, 9.756, 11.406], [-1.723, 2.473, 11.978], [-4.064, 4.306, 11.978], [0.321, 5.14, 12.051], [-2.263, 7.085, 12.055], [-6.742, 6.113, 12.215], [0.587, 2.95, 13.483], [-2.531, 9.278, 13.485], [2.526, 5.665, 13.501], [-4.468, 6.563, 13.501], [-1.92, 4.756, 13.5], [-0.023, 7.471, 13.5], [-4.82, 8.833, 14.28], [-1.624, 2.486, 14.302], [-4.168, 4.301, 14.301], [0.306, 5.212, 14.306], [-2.251, 7.015, 14.308], [-6.744, 6.113, 14.318], [-2.897, 3.393, 15.203], [1.589, 4.293, 15.201], [-3.536, 7.935, 15.202], [-0.346, 1.583, 15.21], [-5.448, 5.206, 15.209], [-0.974, 6.113, 15.213], [-3.853, 10.198, 16.097], [-5.783, 7.473, 16.097], [-1.286, 8.377, 16.113], [-0.655, 3.854, 16.113], [-3.208, 5.662, 16.113], [1.266, 6.569, 16.113], [-0.973, 6.114, 17.004], [-2.896, 3.394, 17.001], [-3.538, 7.929, 16.996], [-5.46, 5.207, 17.0], [1.591, 4.299, 16.996], [-0.334, 1.581, 17.0], [-2.256, 7.022, 17.89], [-4.178, 4.302, 17.89], [-4.82, 8.835, 17.885], [-6.744, 6.115, 17.888], [0.31, 5.206, 17.892], [-1.614, 2.488, 17.891], [-4.498, 6.572, 18.773], [-2.576, 9.29, 18.773], [0.633, 2.943, 18.774], [2.555, 5.661, 18.775], [-1.933, 4.756, 18.775], [-0.009, 7.476, 18.774], [-2.255, 7.021, 19.664], [-4.178, 4.301, 19.664], [-4.82, 8.835, 19.663], [-6.744, 6.115, 19.664], [0.309, 5.207, 19.667], [-1.614, 2.488, 19.667], [-3.538, 7.928, 20.548], [-5.461, 5.208, 20.547], [1.59, 4.301, 20.551], [-0.332, 1.582, 20.551], [-0.972, 6.114, 20.551], [-2.895, 3.394, 20.551], [-5.78, 7.477, 21.434], [-3.857, 10.196, 21.434], [-0.65, 3.85, 21.44], [1.273, 6.569, 21.44], [-3.214, 5.663, 21.434], [-1.291, 8.382, 21.434], [-3.537, 7.928, 22.321], [-5.46, 5.208, 22.32], [1.59, 4.301, 22.328], [-0.333, 1.581, 22.329], [-0.971, 6.114, 22.329], [-2.895, 3.395, 22.329], [-4.821, 8.834, 23.214], [-6.743, 6.114, 23.212], [0.31, 5.208, 23.225], [-1.614, 2.488, 23.222], [-2.253, 7.021, 23.214], [-4.178, 4.302, 23.213]]}, "structure_relaxed_in_r2scan": {"lattice_angstrom": [[3.846, 5.44, 0.0], [-7.693, 5.44, 0.0], [-2.581, -0.92, 40.15]], "species": ["Ta", "Ta", "Ta", "Ta", "Ta", "Ta", "B", "B", "B", "B", "B", "B", "B", "B", "B", "B", "B", "B", "Ta", "Ta", "Ta", "Ta", "Ta", "Ta", "Si", "Si", "Si", "Si", "Si", "Si", "Si", "Si", "Si", "Si", "Si", "Si", "Si", "Si", "Si", "Si", "Si", "Si", "Si", "Si", "Si", "Si", "Si", "Si", "Si", "Si", "Si", "Si", "Si", "Si", "Si", "Si", "Si", "Si", "Si", "Si", "Si", "Si", "Si", "Si", "Si", "Si", "Si", "Si", "Si", "Si", "Si", "Si", "Si", "Si", "Si", "Si", "Si", "Si", "Si", "Si", "Si", "Si", "Si", "Si", "Si", "Si", "Si", "Si", "Si", "Si", "Si", "Si", "Si", "Si", "Si", "Si", "Si", "Si", "Si", "Si", "Si", "Si", "Si", "Ta", "Ta", "Ta", "Ta", "Ta", "Ta", "B", "B", "B", "B", "B", "B", "B", "B", "B", "B", "B", "B", "Ta", "Ta", "Ta", "Ta", "Ta", "Ta", "B", "B", "B", "B", "B", "B", "B", "B", "B", "B", "B", "B", "Ta", "Ta", "Ta", "Ta", "Ta", "Ta", "B", "B", "B", "B", "B", "B", "B", "B", "B", "B", "B", "B", "Ta", "Ta", "Ta", "Ta", "Ta", "Ta", "B", "B", "B", "B", "B", "B", "B", "B", "B", "B", "B", "B"], "cartesian_positions_angstrom": [[-3.837, 4.773, -16.092], [-1.92, 7.484, -16.091], [-1.271, 2.943, -16.078], [-4.484, 9.308, -16.082], [0.663, 5.681, -16.075], [-6.416, 6.578, -16.076], [-1.59, 5.228, -15.168], [-4.167, 7.029, -15.169], [-2.242, 9.75, -15.157], [-3.513, 2.506, -15.154], [0.97, 3.408, -15.152], [2.893, 6.128, -15.148], [-0.954, 8.848, -14.291], [-2.879, 6.128, -14.269], [-0.306, 4.321, -14.269], [-5.45, 7.936, -14.273], [1.607, 7.039, -14.251], [-3.516, 10.656, -14.256], [-0.621, 6.573, -13.487], [-5.134, 5.68, -13.486], [-2.519, 3.88, -13.461], [-3.236, 8.377, -13.461], [0.003, 2.066, -13.451], [1.933, 4.751, -13.45], [-2.338, 1.734, -11.967], [-3.423, 10.526, -11.969], [-5.383, 7.824, -11.918], [-0.37, 4.428, -11.919], [-4.095, 4.327, -11.42], [-1.673, 7.931, -11.42], [1.835, 6.66, -9.668], [0.099, 0.152, -9.668], [-0.057, 5.238, -9.627], [-5.7, 7.012, -9.627], [-1.884, 6.721, -9.471], [-3.872, 5.529, -9.469], [-1.974, 2.662, -7.752], [-3.787, 9.587, -7.754], [1.968, 2.814, -7.67], [-0.037, 3.996, -7.671], [-1.911, 8.167, -7.644], [-3.85, 4.081, -7.644], [-1.924, 6.8, -5.745], [-5.741, 6.828, -5.783], [-1.94, 1.34, -5.795], [-3.84, 5.443, -5.742], [0.023, 0.023, -5.793], [-0.022, 5.416, -5.78], [-3.846, 4.08, -3.846], [-3.846, 9.519, -3.846], [0.0, 4.08, -3.846], [-1.923, 8.159, -3.846], [1.923, 2.72, -3.846], [-1.923, 2.72, -3.846], [-1.923, 6.8, -1.923], [-5.77, 6.8, -1.923], [-1.923, 1.36, -1.923], [-3.846, 5.44, -1.923], [0.0, 0.0, -1.923], [0.0, 5.44, -1.923], [-3.846, 4.08, 0.0], [-3.846, 9.519, 0.0], [0.0, 4.08, 0.0], [-1.923, 8.159, 0.0], [1.923, 2.72, 0.0], [-1.923, 2.72, 0.0], [-1.923, 6.8, 1.923], [-5.77, 6.8, 1.923], [-1.923, 1.36, 1.923], [-3.846, 5.44, 1.923], [0.0, 0.0, 1.923], [0.0, 5.44, 1.923], [-3.846, 4.08, 3.846], [-3.846, 9.519, 3.846], [0.0, 4.08, 3.846], [-1.923, 8.159, 3.846], [1.923, 2.72, 3.846], [-1.923, 2.72, 3.846], [-1.946, 6.777, 5.8], [-5.774, 6.792, 5.739], [-1.902, 1.388, 5.79], [-3.873, 5.409, 5.792], [-0.0, 0.004, 5.741], [0.017, 5.46, 5.801], [-3.856, 9.506, 7.63], [1.924, 2.727, 7.63], [-3.895, 3.987, 7.693], [-1.884, 2.807, 7.691], [0.052, 4.147, 7.769], [-1.985, 8.086, 7.771], [-0.053, 0.092, 9.453], [-5.731, 6.702, 9.452], [-1.877, 1.582, 9.666], [-3.908, 5.21, 9.67], [0.086, 5.581, 9.695], [-2.022, 6.65, 9.698], [-5.546, 7.935, 11.416], [-4.079, 9.731, 11.413], [-1.749, 2.509, 11.939], [-4.041, 4.278, 11.944], [0.39, 5.116, 12.009], [-2.329, 7.116, 12.012], [-6.74, 6.114, 12.156], [0.584, 2.933, 13.464], [-2.528, 9.296, 13.466], [2.542, 5.671, 13.477], [-4.486, 6.561, 13.477], [-1.91, 4.756, 13.497], [-0.024, 7.467, 13.498], [-4.819, 8.834, 14.255], [-1.621, 2.482, 14.278], [-4.165, 4.306, 14.275], [0.31, 5.211, 14.282], [-2.248, 7.016, 14.281], [-6.741, 6.116, 14.285], [-2.893, 3.394, 15.178], [1.586, 4.295, 15.166], [-3.529, 7.933, 15.166], [-0.346, 1.581, 15.183], [-5.442, 5.207, 15.182], [-0.97, 6.113, 15.183], [-3.849, 10.191, 16.087], [-5.777, 7.473, 16.088], [-1.289, 8.382, 16.095], [-0.656, 3.853, 16.096], [-3.218, 5.661, 16.094], [1.271, 6.566, 16.096], [-0.972, 6.114, 16.978], [-2.894, 3.394, 16.972], [-3.537, 7.929, 16.966], [-5.46, 5.209, 16.967], [1.595, 4.299, 16.966], [-0.329, 1.581, 16.968], [-2.253, 7.022, 17.867], [-4.173, 4.299, 17.866], [-4.817, 8.834, 17.858], [-6.742, 6.114, 17.866], [0.31, 5.207, 17.869], [-1.614, 2.489, 17.862], [-4.505, 6.568, 18.749], [-2.577, 9.295, 18.753], [0.639, 2.937, 18.756], [2.562, 5.655, 18.752], [-1.937, 4.757, 18.753], [-0.011, 7.475, 18.755], [-2.255, 7.024, 19.626], [-4.176, 4.299, 19.627], [-4.818, 8.833, 19.625], [-6.742, 6.116, 19.625], [0.313, 5.206, 19.624], [-1.612, 2.489, 19.625], [-3.536, 7.927, 20.538], [-5.457, 5.209, 20.54], [1.596, 4.299, 20.538], [-0.33, 1.578, 20.538], [-0.973, 6.116, 20.541], [-2.895, 3.396, 20.536], [-5.772, 7.473, 21.409], [-3.857, 10.192, 21.412], [-0.651, 3.838, 21.405], [1.275, 6.576, 21.404], [-3.219, 5.656, 21.411], [-1.297, 8.391, 21.411], [-3.534, 7.926, 22.298], [-5.458, 5.209, 22.293], [1.585, 4.305, 22.298], [-0.335, 1.583, 22.299], [-0.966, 6.113, 22.297], [-2.889, 3.39, 22.3], [-4.823, 8.84, 23.196], [-6.743, 6.116, 23.191], [0.31, 5.209, 23.196], [-1.613, 2.488, 23.193], [-2.249, 7.016, 23.197], [-4.173, 4.3, 23.192]]}}], "notes_on_the_results": {"notes": ["the chemical potentials given are in the middle of the range that the two crystals allow; the search could add or remove atoms at those, as if from a reservoir, and the interface energy includes what that gained; had the two crystals been their only source, with pure elements left over, the same cells would give about 1.8 J/m², or less if those elements reacted in turn"]}, "run_times": ["structure search with the learned potential PET-MAD, 6 runs (175 to 234 atoms): 720 to 1,524 s each on 16 vCPUs (AMD EPYC).", "r²SCAN relaxation in our DFT code, 2 runs (175 to 234 atoms): 109 to 872 s each on 16 vCPUs (AMD EPYC).", "r²SCAN single point in our DFT code (234 atoms): 1,387 s on 16 vCPUs (Intel Xeon).", "r²SCAN single point in our DFT code (175 atoms): 279 s on 16 vCPUs (Intel Xeon)."]}